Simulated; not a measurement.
{"formula": "LaOsSi", "space_group": "P4/nmm", "property": "Bader charges", "method": {"name": "r²SCAN, with Bader's analysis of the density", "program": "our DFT code", "known_error": "In our tests on over 100 crystals, our DFT code's and VASP's mean charges of an element differed by 0.01 e in the median, and by about 0.3 e at most, in perchlorates, where our DFT code's match a calculation with all the electrons."}, "notes": ["A Bader charge is not an oxidation state: in a salt it's usually smaller, and in an alloy it also counts how the atoms share the space.", "Our own script averages the atoms' charges, and gives any maximum of the density on a bond between two like atoms of a non-metal or metalloid to those atoms.", "Electrons between the atoms, as in an electride, count as an atom's unless the density has a maximum there.", "The values leave out spin–orbit coupling."], "structure": {"origin_choice": 2, "cell": {"a": 4.254, "c": 7.223}, "sites": [["La", "2c", 0.25, 0.25, 0.3137], ["Os", "2a", 0.75, 0.25, 0], ["Si", "2c", 0.25, 0.25, 0.8361]], "relaxed_in": "r²SCAN", "starting_structure": "a calculated one from the Open Quantum Materials Database"}, "values": {"mean_charges_e": {"La": 1.27, "Os": -1.37, "Si": 0.09}, "mean_basin_volumes_Å3": {"La": 25.9, "Os": 20.8, "Si": 18.6}}, "ground_state": {"method": "r²SCAN", "program": "our DFT code", "energy_above_hull_meV_per_atom": 0, "magnetic_order": "none"}, "run_times": {"this_property": ["Our DFT code, r²SCAN single point with Bader charges (6 atoms, 640 k-points): 17 s on 4 vCPUs (AMD EPYC)."]}}